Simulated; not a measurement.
{"formula": "Nb5Ge3", "space_group": "I4/mcm", "property": "relaxed structure and ground state", "method": {"name": "PBEsol", "program": "VASP 6.6.1", "in_general": "The crystal is relaxed with density functional theory in VASP, a plane-wave PAW code, using PBEsol, a GGA functional, with spin. DFT starts from a learned potential's guess (PET-MAD or PET-OMat) where that lies near the starting structure, and from the starting structure too where the guess goes far. A few collinear magnetic orders are tried wherever a moment survives, and the relaxation keeps the starting symmetry unless such an order lowers it. All this is at 0 K, for perfectly ordered crystals, without zero-point energy, spin–orbit coupling, a Hubbard U or long-range dispersion forces. VASP gives the energies, forces and stresses, and our own optimiser moves the atoms and the cell, with the stress corrected for the finite cutoff."}, "structure": {"cell": {"a": 10.12, "c": 5.1}, "sites": [["Nb", "4b", 0, 0.5, 0.25], ["Nb", "16k", 0.0762, 0.2224, 0], ["Ge", "4a", 0, 0, 0.25], ["Ge", "8h", 0.1654, 0.6654, 0]], "relaxed_in": "PBEsol", "starting_structure": "a calculated one from the Materials Project", "before_relaxation": {"space_group": "I4/mcm", "cell": {"a": 10.213, "c": 5.162}, "sites": [["Nb", "4b", 0, 0.5, 0.25], ["Nb", "16k", 0.0757, 0.2223, 0], ["Ge", "4a", 0, 0, 0.25], ["Ge", "8h", 0.1652, 0.6652, 0]]}}, "values": {"volume_Å3_per_atom": 16.32, "density_g_per_cm3": 8.68, "formation_energy_eV_per_atom": -0.549, "band_gap_eV": 0.0, "magnetic_order": "none"}, "notes_on_the_results": {"notes": ["Relaxed Nb₅Ge₃: space group I4/mcm, 16 atoms in the primitive cell, 16.32 Å³ per atom, 8.68 g/cm³", "Neighbours: Nb1 has 10 Nb (2 at 2.55 and 8 at 3.18 Å) and 4 Ge at 2.69 Å. Nb2 has 6 Ge (1 at 2.68, 3 at 2.70 and 2 at 2.93 Å) and 9 Nb at 2.88 to 3.36 Å. Ge1 has 2 Ge at 2.55 Å and 8 Nb at 2.70 Å. Ge2 has 10 Nb at 2.68 to 2.93 Å.", "Formation energy: −0.549 eV per atom, from bcc Nb (space group Im-3m) and Ge (space group Fd-3m).", "Magnetism: no moments. No lower state came from starting with parallel spins.", "Band gap (PBEsol): none, so it is a metal. The density of states at the Fermi level, averaged over about 0.1 eV, is 0.48 per eV per atom."]}, "run_times": {"this_calculation": ["VASP, PBEsol single point, 4 runs (16 atoms): from 43 s (24 k-points, spin-polarised, light settings) to 2.4 min (160 k-points, spin-polarised, light settings) on 32 vCPUs (AMD EPYC), summing to 5.9 min.", "The learned potential PET-OMat, finite-difference Hessian to precondition DFT's relaxation, 2 runs (16 atoms): 10 to 12 s each on 4 vCPUs (AMD EPYC).", "VASP, PBEsol relaxation, 2 runs (16 atoms): 4.1 min (81 k-points, 4 steps) and 5.9 min (180 k-points, 3 steps) on 32 vCPUs (AMD EPYC).", "VASP, PBEsol single point with band energies (16 atoms, 160 k-points, bands at 82 k-points): 5.2 min on 32 vCPUs (AMD EPYC).", "Together these used 11 vCPU-hours."]}}